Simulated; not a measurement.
{"material": "amorphous Ca₂Y₂O₅ on GaN", "family": "amorphous insulators on GaN and silicon carbide", "design": {"channel": "GaN", "host": "Y", "guest": "Ca", "share": 0.5, "nitrogen": 0}, "what": "one periodic stack of partly crystallised Ca₂Y₂O₅ and GaN(0001), with two interfaces", "formula": "Ca24Ga120Y24H18N120O69", "method": "Quenched from the melt with the learned potential PET-MAD, and partly relaxed in r²SCAN with the channel's inner planes held. The barriers use this stack's line-up, HSE06 edges for the channel, and dielectric-dependent PBE0 edges for the vibrating glass. The channel is two mirrored halves, whose backs are capped with hydrogen and face each other across a gap.", "check_against_measurements": {"summary": "Barriers for holes were compared with 18 photoemission values from three groups, mostly of simple oxides on GaN. A change of insulator within one group's values was 0.63 eV off, against 1.03 eV for predicting no change, but among the metal oxides alone it was hardly better than predicting no change. Barriers for electrons failed the same check (1.6 eV off, no better than no change), and oxynitrides, the interface's own dipole and the other properties are unchecked.", "properties": {"barrier for holes": {"bar": "missed, with an error in a change of 0.63 eV, where 0.5 was allowed and predicting no change gives 1.03", "least_change_taken_as_resolved": "0.65 eV"}}, "failed": {"barrier for electrons": "an error in a change of 1.63 eV, against a bar of 0.50 and 1.60 for predicting no change"}}, "known_limit": "Against 12 measured cases on GaN and SiC, ten of this method's conduction edges were within about 0.8 eV, as often high as low. MgO's was about 3 eV too low, and that of an oxide of Al and Ti 1.5 eV too high. So a change in the barrier for electrons between insulators was no better than predicting none.", "caveats": ["By our own rule, a cell is partly crystallised if its cations' strongest Bragg peak is over half a perfect crystal's. Glassy ones have 0.15 to 0.4 of it, and some lie between.", "The hybrid's gaps of these glasses can miss those of real films by about 2 eV either way. Silica's is 9.9 eV against a measured 8.9 (Afanas'ev and Stesmans, 2000), and MgO's barriers on GaN are 2.3 eV for holes and 0.1 for electrons, against a measured 1.2 and 2.8 (Supardan and colleagues, 2019)."], "quench_ps": 13.8, "partly_crystallised": true, "strongest_bragg_peak_of_the_cations": 0.55, "barriers_ev": {"electrons": 1.16, "holes": 1.014}, "r2scan_gap_at_one_k_point_ev": 1.974, "largest_force_left_ev_angstrom": 0.094, "structure_from_learned_potential": {"lattice_angstrom": [[9.567, 5.524, 0.0], [-9.567, 5.524, 0.0], [0.0, 0.0, 48.508]], "sites_fractional": [["Ga", 0.0024, 0.4944, 0.5813], ["Ga", 0.166, 0.8327, 0.5695], ["Ga", 0.0108, 0.0103, 0.5788], ["Ga", 0.1676, 0.3347, 0.5793], ["Ga", 0.341, 0.6765, 0.5775], ["Ga", 0.3379, 0.166, 0.5792], ["Ga", 0.4887, 0.4961, 0.5785], ["Ga", 0.6745, 0.8306, 0.5789], ["Ga", 0.5082, 0.0061, 0.5783], ["Ga", 0.67, 0.3479, 0.5802], ["Ga", 0.8404, 0.6695, 0.5797], ["Ga", 0.8317, 0.1636, 0.5775], ["N", 0.1653, 0.664, 0.5653], ["N", 0.3369, 0.9986, 0.5648], ["N", 0.1765, 0.1738, 0.5647], ["N", 0.3292, 0.5044, 0.5645], ["N", 0.5116, 0.8406, 0.5651], ["N", 0.4999, 0.3352, 0.5654], ["N", 0.6669, 0.6606, 0.5662], ["N", 0.8381, 0.9982, 0.5651], ["N", 0.6694, 0.1772, 0.5658], ["N", 0.8419, 0.5044, 0.5662], ["N", 0.0013, 0.8377, 0.5645], ["N", 0.9997, 0.331, 0.5654], ["Ga", 0.1659, 0.6631, 0.5242], ["Ga", 0.3361, 0.0024, 0.5239], ["Ga", 0.1682, 0.1682, 0.525], ["Ga", 0.3325, 0.4996, 0.5248], ["Ga", 0.5022, 0.8345, 0.5249], ["Ga", 0.5005, 0.3339, 0.5252], ["Ga", 0.6663, 0.6655, 0.5255], ["Ga", 0.8337, 0.9995, 0.525], ["Ga", 0.6676, 0.1691, 0.5253], ["Ga", 0.8346, 0.5002, 0.5257], ["Ga", 0.9973, 0.8338, 0.5239], ["Ga", 0.0003, 0.3332, 0.5253], ["N", 0.0, 0.5, 0.5117], ["N", 0.1667, 0.8333, 0.5117], ["N", 0.0, 0.0, 0.5117], ["N", 0.1667, 0.3333, 0.5117], ["N", 0.3333, 0.6667, 0.5117], ["N", 0.3333, 0.1667, 0.5117], ["N", 0.5, 0.5, 0.5117], ["N", 0.6667, 0.8333, 0.5117], ["N", 0.5, 0.0, 0.5117], ["N", 0.6667, 0.3333, 0.5117], ["N", 0.8333, 0.6667, 0.5117], ["N", 0.8333, 0.1667, 0.5117], ["Ga", 0.0, 0.5, 0.4713], ["Ga", 0.1667, 0.8333, 0.4713], ["Ga", 0.0, 0.0, 0.4713], ["Ga", 0.1667, 0.3333, 0.4713], ["Ga", 0.3333, 0.6667, 0.4713], ["Ga", 0.3333, 0.1667, 0.4713], ["Ga", 0.5, 0.5, 0.4713], ["Ga", 0.6667, 0.8333, 0.4713], ["Ga", 0.5, 0.0, 0.4713], ["Ga", 0.6667, 0.3333, 0.4713], ["Ga", 0.8333, 0.6667, 0.4713], ["Ga", 0.8333, 0.1667, 0.4713], ["N", 0.1667, 0.6667, 0.4581], ["N", 0.3333, 1.0, 0.4581], ["N", 0.1667, 0.1667, 0.4581], ["N", 0.3333, 0.5, 0.4581], ["N", 0.5, 0.8333, 0.4581], ["N", 0.5, 0.3333, 0.4581], ["N", 0.6667, 0.6667, 0.4581], ["N", 0.8333, 1.0, 0.4581], ["N", 0.6667, 0.1667, 0.4581], ["N", 0.8333, 0.5, 0.4581], ["N", 0.0, 0.8333, 0.4581], ["N", 1.0, 0.3333, 0.4581], ["Ga", 0.1667, 0.6667, 0.4178], ["Ga", 0.3333, 1.0, 0.4178], ["Ga", 0.1667, 0.1667, 0.4178], ["Ga", 0.3333, 0.5, 0.4178], ["Ga", 0.5, 0.8333, 0.4178], ["Ga", 0.5, 0.3333, 0.4178], ["Ga", 0.6667, 0.6667, 0.4178], ["Ga", 0.8333, 1.0, 0.4178], ["Ga", 0.6667, 0.1667, 0.4178], ["Ga", 0.8333, 0.5, 0.4178], ["Ga", 0.0, 0.8333, 0.4178], ["Ga", 1.0, 0.3333, 0.4178], ["N", 0.0, 0.5, 0.4046], ["N", 0.1667, 0.8333, 0.4046], ["N", 0.0, 0.0, 0.4046], ["N", 0.1667, 0.3333, 0.4046], ["N", 0.3333, 0.6667, 0.4046], ["N", 0.3333, 0.1667, 0.4046], ["N", 0.5, 0.5, 0.4046], ["N", 0.6667, 0.8333, 0.4046], ["N", 0.5, 0.0, 0.4046], ["N", 0.6667, 0.3333, 0.4046], ["N", 0.8333, 0.6667, 0.4046], ["N", 0.8333, 0.1667, 0.4046], ["Ga", 0.0, 0.5, 0.3642], ["Ga", 0.1667, 0.8333, 0.3642], ["Ga", 0.0, 0.0, 0.3642], ["Ga", 0.1667, 0.3333, 0.3642], ["Ga", 0.3333, 0.6667, 0.3642], ["Ga", 0.3333, 0.1667, 0.3642], ["Ga", 0.5, 0.5, 0.3642], ["Ga", 0.6667, 0.8333, 0.3642], ["Ga", 0.5, 0.0, 0.3642], ["Ga", 0.6667, 0.3333, 0.3642], ["Ga", 0.8333, 0.6667, 0.3642], ["Ga", 0.8333, 0.1667, 0.3642], ["N", 0.1667, 0.6667, 0.3511], ["N", 0.3333, 1.0, 0.3511], ["N", 0.1667, 0.1667, 0.3511], ["N", 0.3333, 0.5, 0.3511], ["N", 0.5, 0.8333, 0.3511], ["N", 0.5, 0.3333, 0.3511], ["N", 0.6667, 0.6667, 0.3511], ["N", 0.8333, 1.0, 0.3511], ["N", 0.6667, 0.1667, 0.3511], ["N", 0.8333, 0.5, 0.3511], ["N", 0.0, 0.8333, 0.3511], ["N", 1.0, 0.3333, 0.3511], ["H", 0.3333, 1.0, 0.33], ["H", 0.1667, 0.1667, 0.33], ["H", 0.3333, 0.5, 0.33], ["H", 0.5, 0.8333, 0.33], ["H", 0.6667, 0.6667, 0.33], ["H", 0.6667, 0.1667, 0.33], ["H", 0.8333, 0.5, 0.33], ["H", 0.0, 0.8333, 0.33], ["H", 1.0, 0.3333, 0.33], ["Ga", 0.0047, 0.4979, 0.0001], ["Ga", 0.167, 0.8372, 0.9971], ["Ga", 0.9934, 0.0046, 0.0005], ["Ga", 0.1767, 0.3405, 0.9972], ["Ga", 0.3332, 0.6708, 0.0089], ["Ga", 0.3241, 0.1587, 0.9972], ["Ga", 0.5094, 0.4998, 0.9988], ["Ga", 0.6643, 0.8283, 0.9974], ["Ga", 0.5082, 0.009, 0.997], ["Ga", 0.6688, 0.3351, 0.0079], ["Ga", 0.8377, 0.6685, 0.0001], ["Ga", 0.8391, 0.1735, 0.9967], ["N", 0.1659, 0.6718, 0.0138], ["N", 0.3362, 1.0, 0.0115], ["N", 0.1672, 0.1707, 0.0126], ["N", 0.3425, 0.5059, 0.0131], ["N", 0.5024, 0.839, 0.0125], ["N", 0.4957, 0.3273, 0.0126], ["N", 0.6698, 0.667, 0.0132], ["N", 0.8231, 0.0001, 0.0128], ["N", 0.6726, 0.1698, 0.0135], ["N", 0.8384, 0.5001, 0.0144], ["N", 0.0034, 0.839, 0.0127], ["N", 0.0073, 0.3329, 0.0127], ["Ga", 0.1643, 0.6679, 0.0544], ["Ga", 0.3337, 0.9999, 0.0522], ["Ga", 0.1667, 0.1672, 0.0528], ["Ga", 0.3338, 0.4979, 0.054], ["Ga", 0.5037, 0.837, 0.0537], ["Ga", 0.497, 0.3319, 0.0538], ["Ga", 0.6673, 0.6674, 0.0531], ["Ga", 0.8318, 0.0002, 0.0528], ["Ga", 0.668, 0.1649, 0.0539], ["Ga", 0.8356, 0.5018, 0.0546], ["Ga", 0.0011, 0.8348, 0.0529], ["Ga", 0.0007, 0.332, 0.0527], ["N", 0.0, 0.5, 0.0667], ["N", 0.1667, 0.8333, 0.0667], ["N", 0.0, 0.0, 0.0667], ["N", 0.1667, 0.3333, 0.0667], ["N", 0.3333, 0.6667, 0.0667], ["N", 0.3333, 0.1667, 0.0667], ["N", 0.5, 0.5, 0.0667], ["N", 0.6667, 0.8333, 0.0667], ["N", 0.5, 0.0, 0.0667], ["N", 0.6667, 0.3333, 0.0667], ["N", 0.8333, 0.6667, 0.0667], ["N", 0.8333, 0.1667, 0.0667], ["Ga", 0.0, 0.5, 0.1071], ["Ga", 0.1667, 0.8333, 0.1071], ["Ga", 0.0, 0.0, 0.1071], ["Ga", 0.1667, 0.3333, 0.1071], ["Ga", 0.3333, 0.6667, 0.1071], ["Ga", 0.3333, 0.1667, 0.1071], ["Ga", 0.5, 0.5, 0.1071], ["Ga", 0.6667, 0.8333, 0.1071], ["Ga", 0.5, 0.0, 0.1071], ["Ga", 0.6667, 0.3333, 0.1071], ["Ga", 0.8333, 0.6667, 0.1071], ["Ga", 0.8333, 0.1667, 0.1071], ["N", 0.1667, 0.6667, 0.1203], ["N", 0.3333, 1.0, 0.1203], ["N", 0.1667, 0.1667, 0.1203], ["N", 0.3333, 0.5, 0.1203], ["N", 0.5, 0.8333, 0.1203], ["N", 0.5, 0.3333, 0.1203], ["N", 0.6667, 0.6667, 0.1203], ["N", 0.8333, 1.0, 0.1203], ["N", 0.6667, 0.1667, 0.1203], ["N", 0.8333, 0.5, 0.1203], ["N", 0.0, 0.8333, 0.1203], ["N", 1.0, 0.3333, 0.1203], ["Ga", 0.1667, 0.6667, 0.1606], ["Ga", 0.3333, 1.0, 0.1606], ["Ga", 0.1667, 0.1667, 0.1606], ["Ga", 0.3333, 0.5, 0.1606], ["Ga", 0.5, 0.8333, 0.1606], ["Ga", 0.5, 0.3333, 0.1606], ["Ga", 0.6667, 0.6667, 0.1606], ["Ga", 0.8333, 1.0, 0.1606], ["Ga", 0.6667, 0.1667, 0.1606], ["Ga", 0.8333, 0.5, 0.1606], ["Ga", 0.0, 0.8333, 0.1606], ["Ga", 1.0, 0.3333, 0.1606], ["N", 0.0, 0.5, 0.1738], ["N", 0.1667, 0.8333, 0.1738], ["N", 0.0, 0.0, 0.1738], ["N", 0.1667, 0.3333, 0.1738], ["N", 0.3333, 0.6667, 0.1738], ["N", 0.3333, 0.1667, 0.1738], ["N", 0.5, 0.5, 0.1738], ["N", 0.6667, 0.8333, 0.1738], ["N", 0.5, 0.0, 0.1738], ["N", 0.6667, 0.3333, 0.1738], ["N", 0.8333, 0.6667, 0.1738], ["N", 0.8333, 0.1667, 0.1738], ["Ga", 0.0, 0.5, 0.2142], ["Ga", 0.1667, 0.8333, 0.2142], ["Ga", 0.0, 0.0, 0.2142], ["Ga", 0.1667, 0.3333, 0.2142], ["Ga", 0.3333, 0.6667, 0.2142], ["Ga", 0.3333, 0.1667, 0.2142], ["Ga", 0.5, 0.5, 0.2142], ["Ga", 0.6667, 0.8333, 0.2142], ["Ga", 0.5, 0.0, 0.2142], ["Ga", 0.6667, 0.3333, 0.2142], ["Ga", 0.8333, 0.6667, 0.2142], ["Ga", 0.8333, 0.1667, 0.2142], ["N", 0.1667, 0.6667, 0.2274], ["N", 0.3333, 1.0, 0.2274], ["N", 0.1667, 0.1667, 0.2274], ["N", 0.3333, 0.5, 0.2274], ["N", 0.5, 0.8333, 0.2274], ["N", 0.5, 0.3333, 0.2274], ["N", 0.6667, 0.6667, 0.2274], ["N", 0.8333, 1.0, 0.2274], ["N", 0.6667, 0.1667, 0.2274], ["N", 0.8333, 0.5, 0.2274], ["N", 0.0, 0.8333, 0.2274], ["N", 1.0, 0.3333, 0.2274], ["H", 0.3333, 1.0, 0.2484], ["H", 0.1667, 0.1667, 0.2484], ["H", 0.3333, 0.5, 0.2484], ["H", 0.5, 0.8333, 0.2484], ["H", 0.6667, 0.6667, 0.2484], ["H", 0.6667, 0.1667, 0.2484], ["H", 0.8333, 0.5, 0.2484], ["H", 0.0, 0.8333, 0.2484], ["H", 1.0, 0.3333, 0.2484], ["O", 0.0075, 0.4737, 0.6194], ["Y", 0.6402, 0.6047, 0.6366], ["O", 0.2293, 0.3822, 0.9607], ["O", 0.8783, 0.4276, 0.8319], ["O", 0.5065, 0.6409, 0.6695], ["O", 0.2171, 0.7095, 0.8307], ["Y", 0.9093, 0.4563, 0.8803], ["O", 0.1176, 0.0047, 0.6734], ["O", 0.2432, 0.6912, 0.6664], ["O", 0.3615, 0.1485, 0.6163], ["O", 0.289, 0.6034, 0.7288], ["O", 0.4598, 0.62, 0.8396], ["O", 0.9442, 0.5902, 0.7352], ["Ca", 0.4237, 0.6157, 0.9458], ["Y", 0.0027, 0.1817, 0.8757], ["Y", 0.4821, 0.3618, 0.7593], ["O", 0.832, 0.1031, 0.8364], ["O", 0.4473, 0.4957, 0.6158], ["Ca", 0.18, 0.3835, 0.7511], ["O", 0.8123, 0.1284, 0.6146], ["O", 0.0431, 0.5082, 0.964], ["Y", 0.3647, 0.3166, 0.9328], ["O", 0.3854, 0.4791, 0.7793], ["O", 0.9572, 0.0127, 0.9642], ["Ca", 0.9201, 0.8895, 0.6446], ["Y", 0.8169, 0.3579, 0.7457], ["Ca", 0.0287, 0.1194, 0.7006], ["Y", 0.3957, 0.1107, 0.8727], ["Y", 0.2933, 0.5461, 0.6419], ["O", 0.4771, 0.5355, 0.9086], ["O", 0.6023, 0.253, 0.729], ["Ca", 0.8345, 0.6906, 0.7607], ["Ca", 0.704, 0.1207, 0.6986], ["O", 0.8548, 0.7549, 0.8315], ["Ca", 0.2407, 0.7539, 0.8769], ["O", 0.2491, 0.8711, 0.722], ["O", 0.0417, 0.0551, 0.8467], ["Y", 0.3769, 0.7883, 0.7013], ["O", 0.9303, 0.0069, 0.9026], ["Ca", 0.871, 0.5201, 0.6448], ["O", 0.4065, 0.3049, 0.8501], ["Y", 0.8756, 0.9519, 0.816], ["O", 0.802, 0.4677, 0.9155], ["Ca", 0.6555, 0.2869, 0.8119], ["O", 0.0224, 0.1114, 0.7852], ["O", 0.6865, 0.8115, 0.6177], ["Y", 0.2355, 0.1807, 0.8223], ["Ca", 0.389, 0.4279, 0.6971], ["O", 0.0885, 0.4779, 0.7807], ["Y", 0.1635, 0.6871, 0.756], ["O", 0.0682, 0.7963, 0.7808], ["Ca", 0.3698, 0.9965, 0.9335], ["Y", 0.6502, 0.9604, 0.6397], ["O", 0.9001, 0.2197, 0.7268], ["Ca", 0.1482, 0.0233, 0.7612], ["O", 0.6689, 0.3984, 0.6177], ["O", 0.6069, 0.8809, 0.7202], ["O", 0.5349, 0.1048, 0.8384], ["O", 0.8366, 0.2294, 0.8932], ["Ca", 0.7039, 0.6073, 0.9295], ["Y", 0.958, 0.2719, 0.6438], ["O", 0.6796, 0.4737, 0.7838], ["O", 0.4292, 0.272, 0.6701], ["Y", 0.6948, 0.751, 0.7031], ["Ca", 0.6514, 0.0444, 0.8664], ["O", 0.1659, 0.3257, 0.671], ["Ca", 0.3074, 0.8686, 0.6375], ["O", 0.1599, 0.3613, 0.8368], ["O", 0.2861, 0.1314, 0.9597], ["O", 0.1593, 0.3327, 0.6173], ["O", 0.3455, 0.7154, 0.6141], ["Ca", 0.4971, 0.7001, 0.7574], ["O", 0.86, 0.6874, 0.6173], ["Y", 0.2265, 0.1899, 0.6428], ["O", 0.2744, 0.2421, 0.7294], ["Ca", 0.3816, 0.1168, 0.7062], ["O", 0.8089, 0.6872, 0.6726], ["O", 0.1955, 0.2991, 0.9008], ["O", 0.8459, 0.6406, 0.9643], ["O", 0.6275, 0.7941, 0.9601], ["Y", 0.0086, 0.8734, 0.8735], ["Ca", 0.027, 0.7927, 0.7022], ["Y", 0.0013, 0.636, 0.937], ["O", 0.517, 0.4834, 0.9615], ["O", 0.9299, 0.7704, 0.9144], ["Ca", 0.354, 0.9354, 0.8106], ["O", 0.2339, 0.9907, 0.8397], ["Ca", 0.6902, 0.2486, 0.9326], ["O", 0.483, 0.2242, 0.9134], ["Y", 0.2913, 0.5815, 0.8114], ["Y", 0.3595, 0.4514, 0.8704], ["O", 0.5793, 0.5705, 0.729], ["Y", 0.5546, 0.2123, 0.6435], ["Y", 0.0012, 0.6645, 0.8224], ["O", 0.3593, 0.7627, 0.781], ["O", 0.7815, 0.2258, 0.7816], ["O", 0.1046, 0.5515, 0.9043], ["Ca", 0.6265, 0.6131, 0.8149], ["O", 0.7197, 0.8114, 0.7825], ["O", 0.4485, 0.9472, 0.891], ["Y", 0.0692, 0.9643, 0.9357], ["O", 0.0574, 0.0344, 0.6149], ["O", 0.0126, 0.6801, 0.8661], ["Ca", 0.8046, 0.0287, 0.7564], ["O", 0.4938, 0.9984, 0.6721], ["Y", 0.956, 0.2985, 0.8112], ["Ca", 0.0509, 0.3548, 0.9353], ["O", 0.5172, 0.0196, 0.6163], ["O", 0.8446, 0.2032, 0.9592], ["O", 0.2029, 0.9743, 0.8991], ["O", 0.3513, 0.1637, 0.7849], ["O", 0.9114, 0.8876, 0.7264], ["O", 0.8327, 0.0386, 0.6685], ["Ca", 0.7812, 0.9957, 0.9392], ["O", 0.1626, 0.8365, 0.9586], ["O", 0.7766, 0.2873, 0.6619], ["O", 0.5445, 0.0435, 0.9606]]}, "structure_after_r2scan": {"lattice_angstrom": [[9.567, 5.524, 0.0], [-9.567, 5.524, 0.0], [0.0, 0.0, 48.508]], "sites_fractional": [["Ga", 0.0001, 0.4925, 0.5814], ["Ga", 0.1646, 0.8316, 0.5697], ["Ga", 0.0078, 0.0082, 0.579], ["Ga", 0.1655, 0.3331, 0.5795], ["Ga", 0.3388, 0.6744, 0.5778], ["Ga", 0.336, 0.1645, 0.5792], ["Ga", 0.4865, 0.494, 0.5784], ["Ga", 0.6721, 0.8289, 0.5793], ["Ga", 0.5058, 0.0044, 0.5785], ["Ga", 0.6677, 0.3458, 0.5804], ["Ga", 0.8384, 0.6678, 0.5798], ["Ga", 0.8298, 0.162, 0.5773], ["N", 0.1637, 0.6627, 0.5654], ["N", 0.3354, 0.9976, 0.5647], ["N", 0.1741, 0.1718, 0.565], ["N", 0.3272, 0.5028, 0.5645], ["N", 0.5096, 0.839, 0.5653], ["N", 0.4983, 0.3336, 0.5654], ["N", 0.665, 0.6595, 0.5663], ["N", 0.8356, 0.9964, 0.5651], ["N", 0.6674, 0.1757, 0.5659], ["N", 0.8396, 0.5026, 0.5663], ["N", 0.9996, 0.8363, 0.5647], ["N", 0.9981, 0.3295, 0.5654], ["Ga", 0.1657, 0.6629, 0.5244], ["Ga", 0.336, 0.0023, 0.524], ["Ga", 0.168, 0.1682, 0.5252], ["Ga", 0.3321, 0.4995, 0.5249], ["Ga", 0.5022, 0.8345, 0.5252], ["Ga", 0.5003, 0.3337, 0.5253], ["Ga", 0.666, 0.6654, 0.5256], ["Ga", 0.8334, 0.9992, 0.5251], ["Ga", 0.6673, 0.1691, 0.5255], ["Ga", 0.8343, 0.4999, 0.5259], ["Ga", 0.9971, 0.8337, 0.5241], ["Ga", 0.0002, 0.333, 0.5254], ["N", 0.0, 0.5, 0.5117], ["N", 0.1667, 0.8333, 0.5117], ["N", 0.0, 0.0, 0.5117], ["N", 0.1667, 0.3333, 0.5117], ["N", 0.3333, 0.6667, 0.5117], ["N", 0.3333, 0.1667, 0.5117], ["N", 0.5, 0.5, 0.5117], ["N", 0.6667, 0.8333, 0.5117], ["N", 0.5, 0.0, 0.5117], ["N", 0.6667, 0.3333, 0.5117], ["N", 0.8333, 0.6667, 0.5117], ["N", 0.8333, 0.1667, 0.5117], ["Ga", 0.0, 0.5, 0.4713], ["Ga", 0.1667, 0.8333, 0.4713], ["Ga", 0.0, 0.0, 0.4713], ["Ga", 0.1667, 0.3333, 0.4713], ["Ga", 0.3333, 0.6667, 0.4713], ["Ga", 0.3333, 0.1667, 0.4713], ["Ga", 0.5, 0.5, 0.4713], ["Ga", 0.6667, 0.8333, 0.4713], ["Ga", 0.5, 0.0, 0.4713], ["Ga", 0.6667, 0.3333, 0.4713], ["Ga", 0.8333, 0.6667, 0.4713], ["Ga", 0.8333, 0.1667, 0.4713], ["N", 0.1667, 0.6667, 0.4581], ["N", 0.3333, 1.0, 0.4581], ["N", 0.1667, 0.1667, 0.4581], ["N", 0.3333, 0.5, 0.4581], ["N", 0.5, 0.8333, 0.4581], ["N", 0.5, 0.3333, 0.4581], ["N", 0.6667, 0.6667, 0.4581], ["N", 0.8333, 1.0, 0.4581], ["N", 0.6667, 0.1667, 0.4581], ["N", 0.8333, 0.5, 0.4581], ["N", 0.0, 0.8333, 0.4581], ["N", 1.0, 0.3333, 0.4581], ["Ga", 0.1667, 0.6667, 0.4178], ["Ga", 0.3333, 1.0, 0.4178], ["Ga", 0.1667, 0.1667, 0.4178], ["Ga", 0.3333, 0.5, 0.4178], ["Ga", 0.5, 0.8333, 0.4178], ["Ga", 0.5, 0.3333, 0.4178], ["Ga", 0.6667, 0.6667, 0.4178], ["Ga", 0.8333, 1.0, 0.4178], ["Ga", 0.6667, 0.1667, 0.4178], ["Ga", 0.8333, 0.5, 0.4178], ["Ga", 0.0, 0.8333, 0.4178], ["Ga", 1.0, 0.3333, 0.4178], ["N", 0.0, 0.5, 0.4046], ["N", 0.1667, 0.8333, 0.4046], ["N", 0.0, 0.0, 0.4046], ["N", 0.1667, 0.3333, 0.4046], ["N", 0.3333, 0.6667, 0.4046], ["N", 0.3333, 0.1667, 0.4046], ["N", 0.5, 0.5, 0.4046], ["N", 0.6667, 0.8333, 0.4046], ["N", 0.5, 0.0, 0.4046], ["N", 0.6667, 0.3333, 0.4046], ["N", 0.8333, 0.6667, 0.4046], ["N", 0.8333, 0.1667, 0.4046], ["Ga", 0.0, 0.5, 0.3642], ["Ga", 0.1667, 0.8333, 0.3642], ["Ga", 0.0, 0.0, 0.3642], ["Ga", 0.1667, 0.3333, 0.3642], ["Ga", 0.3333, 0.6667, 0.3642], ["Ga", 0.3333, 0.1667, 0.3642], ["Ga", 0.5, 0.5, 0.3642], ["Ga", 0.6667, 0.8333, 0.3642], ["Ga", 0.5, 0.0, 0.3642], ["Ga", 0.6667, 0.3333, 0.3642], ["Ga", 0.8333, 0.6667, 0.3642], ["Ga", 0.8333, 0.1667, 0.3642], ["N", 0.1667, 0.6667, 0.3511], ["N", 0.3333, 1.0, 0.3511], ["N", 0.1667, 0.1667, 0.3511], ["N", 0.3333, 0.5, 0.3511], ["N", 0.5, 0.8333, 0.3511], ["N", 0.5, 0.3333, 0.3511], ["N", 0.6667, 0.6667, 0.3511], ["N", 0.8333, 1.0, 0.3511], ["N", 0.6667, 0.1667, 0.3511], ["N", 0.8333, 0.5, 0.3511], ["N", 0.0, 0.8333, 0.3511], ["N", 1.0, 0.3333, 0.3511], ["H", 0.3333, 1.0, 0.33], ["H", 0.1667, 0.1667, 0.33], ["H", 0.3333, 0.5, 0.33], ["H", 0.5, 0.8333, 0.33], ["H", 0.6667, 0.6667, 0.33], ["H", 0.6667, 0.1667, 0.33], ["H", 0.8333, 0.5, 0.33], ["H", 0.0, 0.8333, 0.33], ["H", 1.0, 0.3333, 0.33], ["Ga", 0.0019, 0.4967, 0.0], ["Ga", 0.1626, 0.8349, 0.9972], ["Ga", 0.9896, 0.0025, 0.0006], ["Ga", 0.1723, 0.3378, 0.9974], ["Ga", 0.3307, 0.6691, 0.0089], ["Ga", 0.3202, 0.1566, 0.9973], ["Ga", 0.5055, 0.498, 0.9987], ["Ga", 0.6606, 0.8259, 0.9977], ["Ga", 0.5039, 0.0062, 0.9972], ["Ga", 0.6669, 0.3345, 0.0074], ["Ga", 0.8334, 0.6645, 0.0], ["Ga", 0.8349, 0.1716, 0.997], ["N", 0.1637, 0.6705, 0.0138], ["N", 0.3323, 0.9979, 0.0117], ["N", 0.1636, 0.1685, 0.0128], ["N", 0.3391, 0.5038, 0.0132], ["N", 0.4997, 0.8375, 0.0128], ["N", 0.4933, 0.3258, 0.0125], ["N", 0.6665, 0.6646, 0.0132], ["N", 0.82, 0.9984, 0.0131], ["N", 0.6687, 0.1681, 0.0135], ["N", 0.8368, 0.4983, 0.0147], ["N", 0.9989, 0.8364, 0.0126], ["N", 0.0041, 0.3315, 0.0128], ["Ga", 0.1638, 0.6679, 0.0542], ["Ga", 0.3331, 0.9997, 0.0521], ["Ga", 0.1661, 0.1669, 0.0527], ["Ga", 0.3336, 0.4977, 0.0538], ["Ga", 0.5032, 0.8369, 0.0536], ["Ga", 0.4967, 0.3317, 0.0536], ["Ga", 0.667, 0.6672, 0.053], ["Ga", 0.8312, 0.0001, 0.0528], ["Ga", 0.6677, 0.165, 0.0537], ["Ga", 0.8353, 0.5015, 0.0545], ["Ga", 0.0004, 0.8344, 0.0527], ["Ga", 0.0004, 0.3319, 0.0526], ["N", 0.0, 0.5, 0.0667], ["N", 0.1667, 0.8333, 0.0667], ["N", 0.0, 0.0, 0.0667], ["N", 0.1667, 0.3333, 0.0667], ["N", 0.3333, 0.6667, 0.0667], ["N", 0.3333, 0.1667, 0.0667], ["N", 0.5, 0.5, 0.0667], ["N", 0.6667, 0.8333, 0.0667], ["N", 0.5, 0.0, 0.0667], ["N", 0.6667, 0.3333, 0.0667], ["N", 0.8333, 0.6667, 0.0667], ["N", 0.8333, 0.1667, 0.0667], ["Ga", 0.0, 0.5, 0.1071], ["Ga", 0.1667, 0.8333, 0.1071], ["Ga", 0.0, 0.0, 0.1071], ["Ga", 0.1667, 0.3333, 0.1071], ["Ga", 0.3333, 0.6667, 0.1071], ["Ga", 0.3333, 0.1667, 0.1071], ["Ga", 0.5, 0.5, 0.1071], ["Ga", 0.6667, 0.8333, 0.1071], ["Ga", 0.5, 0.0, 0.1071], ["Ga", 0.6667, 0.3333, 0.1071], ["Ga", 0.8333, 0.6667, 0.1071], ["Ga", 0.8333, 0.1667, 0.1071], ["N", 0.1667, 0.6667, 0.1203], ["N", 0.3333, 1.0, 0.1203], ["N", 0.1667, 0.1667, 0.1203], ["N", 0.3333, 0.5, 0.1203], ["N", 0.5, 0.8333, 0.1203], ["N", 0.5, 0.3333, 0.1203], ["N", 0.6667, 0.6667, 0.1203], ["N", 0.8333, 1.0, 0.1203], ["N", 0.6667, 0.1667, 0.1203], ["N", 0.8333, 0.5, 0.1203], ["N", 0.0, 0.8333, 0.1203], ["N", 1.0, 0.3333, 0.1203], ["Ga", 0.1667, 0.6667, 0.1606], ["Ga", 0.3333, 1.0, 0.1606], ["Ga", 0.1667, 0.1667, 0.1606], ["Ga", 0.3333, 0.5, 0.1606], ["Ga", 0.5, 0.8333, 0.1606], ["Ga", 0.5, 0.3333, 0.1606], ["Ga", 0.6667, 0.6667, 0.1606], ["Ga", 0.8333, 1.0, 0.1606], ["Ga", 0.6667, 0.1667, 0.1606], ["Ga", 0.8333, 0.5, 0.1606], ["Ga", 0.0, 0.8333, 0.1606], ["Ga", 1.0, 0.3333, 0.1606], ["N", 0.0, 0.5, 0.1738], ["N", 0.1667, 0.8333, 0.1738], ["N", 0.0, 0.0, 0.1738], ["N", 0.1667, 0.3333, 0.1738], ["N", 0.3333, 0.6667, 0.1738], ["N", 0.3333, 0.1667, 0.1738], ["N", 0.5, 0.5, 0.1738], ["N", 0.6667, 0.8333, 0.1738], ["N", 0.5, 0.0, 0.1738], ["N", 0.6667, 0.3333, 0.1738], ["N", 0.8333, 0.6667, 0.1738], ["N", 0.8333, 0.1667, 0.1738], ["Ga", 0.0, 0.5, 0.2142], ["Ga", 0.1667, 0.8333, 0.2142], ["Ga", 0.0, 0.0, 0.2142], ["Ga", 0.1667, 0.3333, 0.2142], ["Ga", 0.3333, 0.6667, 0.2142], ["Ga", 0.3333, 0.1667, 0.2142], ["Ga", 0.5, 0.5, 0.2142], ["Ga", 0.6667, 0.8333, 0.2142], ["Ga", 0.5, 0.0, 0.2142], ["Ga", 0.6667, 0.3333, 0.2142], ["Ga", 0.8333, 0.6667, 0.2142], ["Ga", 0.8333, 0.1667, 0.2142], ["N", 0.1667, 0.6667, 0.2274], ["N", 0.3333, 1.0, 0.2274], ["N", 0.1667, 0.1667, 0.2274], ["N", 0.3333, 0.5, 0.2274], ["N", 0.5, 0.8333, 0.2274], ["N", 0.5, 0.3333, 0.2274], ["N", 0.6667, 0.6667, 0.2274], ["N", 0.8333, 1.0, 0.2274], ["N", 0.6667, 0.1667, 0.2274], ["N", 0.8333, 0.5, 0.2274], ["N", 0.0, 0.8333, 0.2274], ["N", 1.0, 0.3333, 0.2274], ["H", 0.3333, 1.0, 0.2484], ["H", 0.1667, 0.1667, 0.2484], ["H", 0.3333, 0.5, 0.2484], ["H", 0.5, 0.8333, 0.2484], ["H", 0.6667, 0.6667, 0.2484], ["H", 0.6667, 0.1667, 0.2484], ["H", 0.8333, 0.5, 0.2484], ["H", 0.0, 0.8333, 0.2484], ["H", 1.0, 0.3333, 0.2484], ["O", 0.0019, 0.4695, 0.6194], ["Y", 0.6348, 0.599, 0.6365], ["O", 0.2194, 0.3774, 0.9609], ["O", 0.8588, 0.4209, 0.8328], ["O", 0.4963, 0.6196, 0.6698], ["O", 0.1948, 0.6971, 0.8319], ["Y", 0.8967, 0.4484, 0.8804], ["O", 0.1056, 0.9933, 0.6735], ["O", 0.2387, 0.6809, 0.6666], ["O", 0.3548, 0.1448, 0.6162], ["O", 0.2693, 0.5953, 0.7296], ["O", 0.4363, 0.606, 0.8396], ["O", 0.9252, 0.5772, 0.736], ["Ca", 0.4148, 0.6123, 0.9456], ["Y", 0.9843, 0.1731, 0.8759], ["Y", 0.4524, 0.3549, 0.7618], ["O", 0.8117, 0.0943, 0.8368], ["O", 0.4439, 0.4916, 0.6154], ["Ca", 0.1556, 0.3732, 0.7502], ["O", 0.8095, 0.1264, 0.6143], ["O", 0.0397, 0.5094, 0.964], ["Y", 0.3516, 0.3115, 0.9326], ["O", 0.3575, 0.4668, 0.7799], ["O", 0.9486, 0.0083, 0.9646], ["Ca", 0.9114, 0.882, 0.6451], ["Y", 0.8059, 0.3427, 0.7455], ["Ca", 0.0207, 0.1129, 0.7002], ["Y", 0.3756, 0.1, 0.873], ["Y", 0.2906, 0.5389, 0.6422], ["O", 0.4598, 0.5264, 0.9085], ["O", 0.6033, 0.2252, 0.7255], ["Ca", 0.8138, 0.6735, 0.7617], ["Ca", 0.6953, 0.1128, 0.6987], ["O", 0.8337, 0.7452, 0.8326], ["Ca", 0.2213, 0.7505, 0.8775], ["O", 0.2322, 0.859, 0.7225], ["O", 0.0176, 0.0419, 0.8475], ["Y", 0.3629, 0.7791, 0.7023], ["O", 0.9197, 0.0021, 0.9036], ["Ca", 0.8627, 0.5113, 0.6447], ["O", 0.3779, 0.2888, 0.8513], ["Y", 0.8527, 0.941, 0.8166], ["O", 0.79, 0.4594, 0.9157], ["Ca", 0.6328, 0.2794, 0.8124], ["O", 0.0033, 0.0873, 0.7858], ["O", 0.6809, 0.8089, 0.6183], ["Y", 0.2097, 0.1634, 0.8228], ["Ca", 0.3743, 0.4081, 0.697], ["O", 0.0677, 0.465, 0.7808], ["Y", 0.1438, 0.6752, 0.7565], ["O", 0.0486, 0.782, 0.7817], ["Ca", 0.3572, 0.9893, 0.9338], ["Y", 0.6494, 0.9626, 0.6397], ["O", 0.8962, 0.2073, 0.7282], ["Ca", 0.1318, 0.0079, 0.7617], ["O", 0.6624, 0.3922, 0.618], ["O", 0.5907, 0.8603, 0.72], ["O", 0.513, 0.0952, 0.8391], ["O", 0.8194, 0.2199, 0.8939], ["Ca", 0.6905, 0.5961, 0.9294], ["Y", 0.9536, 0.2674, 0.6437], ["O", 0.6498, 0.464, 0.7854], ["O", 0.4156, 0.2564, 0.6707], ["Y", 0.6723, 0.7262, 0.7033], ["Ca", 0.6327, 0.0374, 0.8664], ["O", 0.1572, 0.3144, 0.6713], ["Ca", 0.3031, 0.8598, 0.6384], ["O", 0.1352, 0.3506, 0.8383], ["O", 0.2777, 0.1274, 0.9601], ["O", 0.1556, 0.3283, 0.6174], ["O", 0.3407, 0.7085, 0.6145], ["Ca", 0.476, 0.6894, 0.7582], ["O", 0.8545, 0.682, 0.6174], ["Y", 0.2162, 0.1787, 0.6431], ["O", 0.2611, 0.2306, 0.73], ["Ca", 0.3762, 0.1052, 0.7071], ["O", 0.7987, 0.6782, 0.6731], ["O", 0.1777, 0.2874, 0.9016], ["O", 0.828, 0.6201, 0.9648], ["O", 0.6191, 0.7895, 0.9607], ["Y", 0.9865, 0.8629, 0.8743], ["Ca", 0.0091, 0.7808, 0.7028], ["Y", 0.9889, 0.6307, 0.9368], ["O", 0.5054, 0.4779, 0.9614], ["O", 0.9119, 0.7646, 0.916], ["Ca", 0.3331, 0.9232, 0.8113], ["O", 0.2097, 0.9751, 0.8404], ["Ca", 0.6766, 0.238, 0.9312], ["O", 0.4662, 0.2144, 0.9133], ["Y", 0.267, 0.5685, 0.8121], ["Y", 0.3368, 0.4406, 0.8708], ["O", 0.5555, 0.5512, 0.73], ["Y", 0.545, 0.2049, 0.6438], ["Y", 0.9814, 0.6575, 0.8235], ["O", 0.3381, 0.7507, 0.782], ["O", 0.76, 0.2276, 0.7832], ["O", 0.0909, 0.5437, 0.9042], ["Ca", 0.6078, 0.606, 0.8158], ["O", 0.699, 0.7966, 0.7829], ["O", 0.4338, 0.939, 0.8915], ["Y", 0.0586, 0.9618, 0.9353], ["O", 0.0472, 0.0281, 0.6154], ["O", 0.9911, 0.6704, 0.8673], ["Ca", 0.7974, 0.9971, 0.7537], ["O", 0.4841, 0.9887, 0.6723], ["Y", 0.932, 0.2907, 0.8119], ["Ca", 0.0411, 0.3514, 0.9355], ["O", 0.5117, 0.0158, 0.6164], ["O", 0.8357, 0.1996, 0.9596], ["O", 0.1854, 0.9555, 0.8992], ["O", 0.3304, 0.1521, 0.786], ["O", 0.8898, 0.8719, 0.7274], ["O", 0.8312, 0.038, 0.6681], ["Ca", 0.7713, 0.991, 0.9394], ["O", 0.15, 0.831, 0.959], ["O", 0.7681, 0.2767, 0.6611], ["O", 0.534, 0.0365, 0.9606]]}, "definitions": "The barrier for holes is the channel's valence edge less the insulator's, and that for electrons is the insulator's conduction edge less the channel's. By our own rule, the glass's valence edge passes over one filled level for every 20 anions, which in oxides usually puts it 0.2 to 0.7 eV under the highest, and with nitrogen can put it further. Its conduction edge passes over up to as many empty levels that are spread over fewer than ten atoms.", "run_times": ["r²SCAN and HSE06 on the channel's crystal (4 atoms): 11 s on 16 vCPUs (Intel Xeon).", "melt, quench and vibrations of the glass with PET-MAD, 6 runs (108 atoms): 1,524 to 2,472 s each on 4 vCPUs (AMD EPYC).", "r²SCAN relaxation of the glass in the DFT code, 6 runs (108 atoms): 68 to 1,044 s each on 16 vCPUs (AMD EPYC, Intel Xeon).", "levels of the glass in the DFT code, once with HSE06 and twice with dielectric-dependent PBE0, 6 runs (108 atoms): 237 to 652 s each on 16 vCPUs (AMD EPYC, Intel Xeon).", "melt and quench of the insulator on the channel with PET-MAD, 10 runs (285 atoms): 1,079 to 2,873 s each on 16 vCPUs (AMD EPYC, Intel Xeon).", "r²SCAN relaxation of the stack in the DFT code, 10 runs (375 atoms): 447 to 1,017 s each on 16 vCPUs (AMD EPYC, Intel Xeon)."]}